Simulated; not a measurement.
{"formula": "TiTaC2", "space_group": "P4/mmm", "property": "surface energy and work function", "of": {"face": "(1 1 0)", "termination": "TiTaC2, with TiTaC2 at 2.20 Å beneath it as cut"}, "method": {"name": "r²SCAN on a slab", "program": "dft", "known_error": "In our r²SCAN tests, work functions were 0.2 eV too low on average and up to 0.7 (37 faces of 16 crystals), and five elements' mean surface energies within 21% of measurement; compounds' are untested."}, "notes": ["The surface stress is rough: in our test on one face of a metal, it went from 0.8 to 1.9 N/m with the mesh and the thickness.", "The slab is bare and stoichiometric. A learned potential (PET-OMat) chose its cut and starting positions, from which r²SCAN relaxed it. A reconstruction may have been missed, and no other thickness was tried.", "The values leave out spin–orbit coupling."], "structure": {"cell": {"a": 3.115, "c": 4.391}, "sites": [["Ti", "1a", 0, 0, 0], ["Ta", "1d", 0.5, 0.5, 0.5], ["C", "1b", 0, 0, 0.5], ["C", "1c", 0.5, 0.5, 0]], "relaxed_in": "r²SCAN", "starting_structure": "an ordered model of a disordered alloy, made by putting other elements into a structure from the Materials Project or the Crystallography Open Database and relaxing it with the learned potential PET-OMat", "slab": {"atoms": 28, "thickness_A": 15.4, "surface_cell": {"a": 4.39, "b": 4.41, "gamma": 90.0}}}, "values": {"surface_energy_J_per_m2": 1.68, "work_function_eV": 3.77, "tensile_surface_stress_averaged_over_directions_N_per_m": 4.1, "outer_atoms_move_out_from_slab_middle_A": {"Ti": -0.11, "C": 0.03, "Ta": -0.12}}, "ground_state": {"method": "r²SCAN", "program": "dft", "energy_above_hull_meV_per_atom": 0, "magnetic_order": "none"}, "notes_on_the_results": {"notes": ["The cut breaks 20.7 Ti–Ta (3.11 Å), 10.3 Ta–C (2.20 Å), 10.3 Ta–Ta (3.12 Å), 10.3 Ti–C (2.20 Å) and 10.3 Ti–Ti (3.12 Å) bonds per nm², for the two new faces together."]}, "run_times": {"this_property": ["The learned potential PET-OMat, first guess at the structure, which DFT may not use (4 atoms): 10 s on 4 vCPUs (AMD EPYC).", "The learned potential PET-OMat, screening and relaxations of candidate slabs, 3 runs (at most 112 atoms): from 28 s (1 face) to 57 s (12 faces) on 16 vCPUs, summing to 2.0 min.", "r²SCAN relaxation in a fixed cell, 3 runs (cell with vacuum): from 7 s (16 atoms, 144 k-points, 5 steps) to 37 s (40 atoms, 54 k-points, 7 steps) on 16 vCPUs (AMD EPYC), summing to 66 s.", "r²SCAN single point, 3 runs: from 8 s (8 atoms, 2,457 k-points) to 35 s (40 atoms, 117 k-points, cell with vacuum) on 16 vCPUs, summing to 70 s.", "r²SCAN single point, 3 runs: from 11 s (4 atoms, 4,860 k-points) to 40 s (16 atoms, 324 k-points, cell with vacuum) on 4 vCPUs (Intel Xeon), summing to 82 s.", "Together these used 74 vCPU-minutes.", "These runs were for 3 cuts of its faces together."]}}